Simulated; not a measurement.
{"formula": "BaAs2", "space_group": "Pc", "property": "point defect", "of": {"defect": "O on As's site", "site": ["As", "2a", 0.898, 0.3467, 0.7138]}, "method": {"name": "DD-RSH-CAM supercell at one k-point, with the atoms held where r²SCAN+rVV10 left them after a search in PBEsol, and corrected for its size", "program": "VASP 6.6.1, with our DFT code for the band gap and the permittivities, and pydefect 0.10.1 for the correction", "known_error": "Seventeen donors' levels were 0.19 eV from measured ones on average, but the six deeper than 0.1 eV were 0.4 off and the worst 1.7."}, "notes": ["Only the nearest neighbours are listed, so longer bonds may be left out."], "caution": "The crystal's structure or ground state is in some doubt; see the notes after the results.", "structure": {"cell": {"a": 6.58, "b": 12.606, "c": 8.099, "beta": 127.96}, "sites": [["Ba", "2a", 0, 0.0771, 0], ["Ba", "2a", 0.2791, 0.2741, 0.5697], ["Ba", "2a", 0.5516, 0.4163, 0.2027], ["As", "2a", 0.1051, 0.4885, 0.2394], ["As", "2a", 0.4305, 0.0777, 0.9055], ["As", "2a", 0.5727, 0.1083, 0.4622], ["As", "2a", 0.7189, 0.155, 0.2526], ["As", "2a", 0.8529, 0.3439, 1.0026], ["As", "2a", 0.898, 0.3467, 0.7138]], "relaxed_in": "r²SCAN+rVV10", "starting_structure": "a measured one from the Crystallography Open Database"}, "values": {"host_band_gap_eV": 0.79, "stable_charges": [1, -1], "transition_levels": [{"charges": "+1/-1", "above_valence_band_eV": 0.26, "below_conduction_band_eV": 0.53}]}, "ground_state": {"method": "r²SCAN+rVV10", "program": "our DFT code", "energy_above_hull_meV_per_atom": 0, "magnetic_order": "none"}, "notes_on_the_results": {"notes": ["Charges from +1 to −1 were calculated, in a supercell of 54 atoms whose images lie 10.4 Å apart. There, at one mean-value k-point, away from Γ, VASP relaxed 13 defect structures with PBEsol, and then, with r²SCAN+rVV10, the best at each charge that the defect held. A relaxation stops, often at its first step in the second functional, once it is predicted to gain under 4 meV more in the first or 8 meV in the second, and that gain is counted. One that runs out of steps may have up to 50 meV left. The size correction (after Kumagai and Oba) uses a static permittivity of 16 to 22 by axis. Of three sites it is on the one that is lowest at a charge of +1, by 0.47 and 0.52 eV in PBEsol. Its other charges were started only there, and on another site its levels may differ. Of the six sites that As has, only three were calculated.", "VASP then ran DD-RSH-CAM on two of the defect's structures and on the perfect cell, with the atoms held. Those are the states that were stable in r²SCAN or might become so, and the hybrid hasn't tested any other charge. The valence-band top is the perfect cell's highest level, moved by r²SCAN's step from its k-point to the true top, and the gap of 0.8 eV is DD-RSH-CAM's by our DFT code. DD-RSH-CAM's share of exact exchange falls from 100% at short range to 8% at long range, which is the inverse of the crystal's electronic permittivity, and is half way between at 0.4 Å.", "As the Fermi level rises through the gap, the defect's charge goes from +1 to −1. (+1/−1) lies 0.26 eV above the valence-band top and 0.53 eV below the conduction-band bottom. It takes more than one electron at once (negative U), and there the charge 0 lies 0.22 eV higher by a hydrogen-like estimate.", "Counting from the valence-band top, the study from r²SCAN+rVV10's energies, in HSE06's gap of 0.8 eV, has (+1/−1) at 0.23 eV. That puts (+1/−1) 0.60 eV below HSE06's conduction-band bottom.", "At a charge of +1, it has 1 As at 1.83 Å, where As had 2 As at 2.42 to 2.53 Å (of which 1 As is now 3.44 Å away), and lies 1.5 Å off the site, and 2 As atoms have moved 0.6 to 0.7 Å off their sites. At a charge of −1, it has 1 As at 1.83 Å, where As had 2 As at 2.42 to 2.53 Å (of which 1 As is now 3.38 Å away), and lies 1.6 Å off the site, and one As atom has moved 0.8 Å towards the defect's site.", "The remaining notes are on the crystal's structure and ground state.", "At its size, the gap in r²SCAN+rVV10 is typically 20 to 40% too narrow, by our tests, and can be under half the real one."]}, "run_times": {"this_property": ["Our DFT code, r²SCAN DFPT permittivity and Born charges with their ground state (18 atoms, 80 k-points, 196-point k-mesh for the density and further k-points of its own for the field's response): 9.9 min on 16 vCPUs (AMD EPYC).", "Our DFT code, RPA@r²SCAN dielectric matrix at one q-point with its ground state (18 atoms, 2 k-points, 2,210 empty bands, 100 eV screening cutoff): 1.7 min on 16 vCPUs (AMD EPYC).", "Our DFT code, DD-RSH-CAM single point (18 atoms, 32 k-points): 4.9 min on 32 vCPUs (AMD EPYC).", "Our DFT code, DD-RSH-CAM's screened stand-in single point with band energies (18 atoms, 32 k-points, bands at 5 k-points): 6.8 min on 32 vCPUs (AMD EPYC).", "Our DFT code, r²SCAN single point (18 atoms, 18 k-points): 29 s on 4 vCPUs (AMD EPYC).", "Our DFT code, r²SCAN single point (18 atoms, 80 k-points): 26 s on 16 vCPUs (AMD EPYC).", "Our DFT code, r²SCAN single point with band energies, 2 runs (18 atoms, 48 k-points): 47 s (bands at 21 k-points) and 56 s (bands at 108 k-points) on 16 vCPUs (AMD EPYC).", "Our DFT code, r²SCAN single point with band energies (18 atoms, 40 k-points, bands at 4 k-points): 43 s on 4 vCPUs (AMD EPYC).", "Our DFT code, HSE06 single point with band energies (18 atoms, 32 k-points, bands at 5 k-points): 5.3 min on 32 vCPUs (AMD EPYC).", "Our DFT code, r²SCAN DFPT Γ-point phonons, permittivity and Born charges with their ground state (18 atoms, 80 k-points, 196-point k-mesh for the density and further k-points of its own for the field's response): 11 min on 16 vCPUs (AMD EPYC).", "pydefect, finite-size charge corrections, 14 runs: 2 to 4 s each on 4 vCPUs (AMD EPYC), summing to 36 s.", "Its runs, timed or not, include those on the perfect crystal, and the semilocal search for the defect's structures."]}}